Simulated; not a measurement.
{"material": "AuSn on SiGe(001)", "family": "metallic compounds on silicon and germanium", "design": {"semiconductor": "SiGe", "face": "(001)", "contact": "AuSn"}, "name": "AuSn on SiGe(001)", "semiconductor": "SiGe", "semiconductor_face": "(001)", "contact": "AuSn", "contact_structure": "relaxed from COD 1510301", "contact_space_group": "P6_3/mmc", "spin": "none, so any magnetic order is left out", "terminating_element": null, "segregated_element": null, "method": "Periodic cells of alternating semiconductor and contact, each with two interfaces and its own orientation of the contact, which takes the strain. The learned potential PET-MAD chose each cell's endings and arrangement. Our DFT code then relaxed all but the semiconductor's middle in r²SCAN (PAW, 480 eV). A barrier joins r²SCAN's Fermi level to the bulk's HSE06 band edges through the electrostatic potential in that middle, with spin–orbit coupling in the valence edge. It and the interface energy are means of the cell's two interfaces. The interface energy is against the bulk semiconductor and the strained contact, whose strain energy is the learned potential's, at the chemical potentials given, which are in the middle of any range that is left free, and against the pure element for any added atoms. That with no reservoir has each cell at the potentials that favour it least, of those that the two crystals allow. A relaxation has settled once its forces are under 0.12 eV/Å and the next step promises under 0.03 eV, or once they are under 0.35 eV/Å and two steps have gained under 0.03 eV.", "check_against_measurements": {"summary": "This method failed its comparison with measurements on such contacts. Against published barriers of 12 compound contacts on Si and Ge, half of them sputtered nitrides and most with one reading, it was 0.30 eV off (root mean square). The difference between two contacts was 0.36 eV off, which is worse than the 0.26 eV of predicting none, and had the right sign in only 7 of 18 pairs that differ by 0.2 eV or more. Three of the nitrides, including the worst miss, had an amorphous layer at the interface, which the calculation lacks, but it fails without them too. SiGe and interface energies are unchecked. So these values are this method's, and aren't known to be a real contact's.", "properties": {}}, "notes": ["with one cell, the barrier is that of the arrangement found, and another search could give a different one", "every interface is clean and at 0 K; the search lets the outer 3 to 4 Å of each crystal mix, which for a reactive metal can take up most or all of the contact, as that may be only 11 Å thick", "the search is short and can miss the lowest arrangement, and the barriers have no image lowering or band bending", "the k-mesh is shifted to leave out the zone's centre, so states at a band's very edge aren't sampled; a negative barrier means that the Fermi level lies in the band, and its size is rough", "VASP supplied the band edges' small steps from the k-mesh to the true extrema, and the spin–orbit shift", "SiGe is an ordered crystal, which stands for the alloy with equal parts"], "electron_barrier_eV": 0.79, "hole_barrier_eV": 0.25, "hse06_band_gap_eV": 1.03, "interface_energy_J_per_m2": 0.81, "interface_energy_with_no_reservoir_J_per_m2": 0.83, "values_are": "means over the cells", "cells_without_a_result": 0, "barrier_standard_error_eV": 0.14, "barrier_standard_error_is": "from the 0.14 eV by which such a contact's cells usually scatter", "chemical_potentials_against_the_elements_eV": {"Si": 0.01, "Ge": 0.01, "Au": -0.19, "Sn": -0.19}, "cells": [{"contact_face": "(10-10)", "contact_strains_percent": [-1.1, -4.5], "area_angstrom2": 92.2, "formula": "Au31Ge59Si54Sn32", "electron_barrier_eV": 0.79, "hole_barrier_eV": 0.25, "interface_energy_J_per_m2": 0.81, "k_mesh": [6, 2, 1], "largest_force_eV_per_angstrom": 0.064, "relaxation_settled": true, "thickest_mixed_layer_angstrom": 0.0, "contact_atoms": 63, "contact_atoms_over_3.6_angstrom_from_the_semiconductors": 47, "structure_from_the_learned_potential": {"lattice_angstrom": [[3.921, 3.921, 0.0], [-11.762, 11.762, 0.0], [1.262, -3.224, 42.52]], "species": ["Sn", "Sn", "Sn", "Sn", "Sn", "Sn", "Sn", "Sn", "Au", "Au", "Au", "Au", "Au", "Au", "Au", "Ge", "Ge", "Ge", "Ge", "Ge", "Ge", "Si", "Si", "Si", "Si", "Si", "Si", "Ge", "Ge", "Ge", "Ge", "Ge", "Ge", "Si", "Si", "Si", "Si", "Si", "Si", "Ge", "Ge", "Ge", "Ge", "Ge", "Ge", "Si", "Si", "Si", "Si", "Si", "Si", "Ge", "Ge", "Ge", "Ge", "Ge", "Ge", "Si", "Si", "Si", "Si", "Si", "Si", "Ge", "Ge", "Ge", "Ge", "Ge", "Ge", "Si", "Si", "Si", "Si", "Si", "Si", "Ge", "Ge", "Ge", "Ge", "Ge", "Ge", "Si", "Si", "Si", "Si", "Si", "Si", "Ge", "Ge", "Ge", "Ge", "Ge", "Ge", "Si", "Si", "Si", "Si", "Si", "Si", "Ge", "Ge", "Ge", "Ge", "Ge", "Ge", "Si", "Si", "Si", "Si", "Si", "Si", "Ge", "Ge", "Ge", "Ge", "Ge", "Ge", "Si", "Si", "Si", "Si", "Si", "Si", "Ge", "Ge", "Ge", "Ge", "Ge", "Sn", "Sn", "Sn", "Sn", "Sn", "Sn", "Au", "Sn", "Au", "Sn", "Au", "Au", "Au", "Au", "Au", "Au", "Sn", "Sn", "Sn", "Sn", "Sn", "Sn", "Sn", "Sn", "Au", "Au", "Au", "Au", "Au", "Au", "Au", "Au", "Sn", "Sn", "Sn", "Sn", "Sn", "Sn", "Sn", "Sn", "Au", "Au", "Au", "Au", "Au", "Au", "Au", "Au"], "cartesian_positions_angstrom": [[0.765, 1.002, -17.489], [-4.95, 6.854, -17.395], [-8.029, 9.476, -17.206], [-2.441, 3.783, -17.061], [-1.908, 7.599, -16.612], [-4.324, 9.869, -16.42], [0.607, 4.183, -16.22], [-7.642, 12.626, -16.043], [-8.074, 15.348, -15.384], [-6.546, 10.07, -14.85], [-1.923, 9.807, -14.915], [1.51, 1.888, -14.799], [-1.708, 5.656, -14.821], [-9.411, 9.88, -14.669], [-1.892, 1.985, -14.647], [-5.935, 7.941, -13.467], [-1.937, 7.782, -13.343], [-5.885, 11.819, -13.162], [1.98, 3.842, -13.124], [-9.808, 11.814, -13.118], [-1.936, 3.902, -13.102], [-3.964, 7.861, -12.002], [-7.775, 7.846, -11.888], [-0.038, 7.836, -11.84], [-7.828, 11.827, -11.757], [-7.829, 15.652, -11.722], [0.01, 3.915, -11.738], [-3.905, 9.783, -10.514], [-3.956, 5.926, -10.514], [-7.825, 9.798, -10.451], [-0.002, 5.906, -10.397], [0.003, 1.951, -10.359], [-7.834, 13.727, -10.311], [-5.853, 9.797, -9.076], [-1.968, 9.807, -9.081], [-2.003, 5.903, -9.069], [-9.756, 9.798, -9.002], [1.947, 5.899, -8.997], [-9.809, 13.72, -8.963], [-5.877, 7.84, -7.667], [-1.968, 7.855, -7.662], [-5.857, 11.74, -7.643], [-1.979, 3.954, -7.64], [1.948, 3.936, -7.607], [-9.787, 11.75, -7.601], [-7.825, 7.84, -6.248], [-7.818, 11.76, -6.238], [-0.015, 7.844, -6.249], [-3.923, 7.843, -6.257], [-0.001, -0.001, -6.233], [-0.02, 3.928, -6.238], [-7.841, 9.802, -4.852], [-7.841, 13.722, -4.852], [-3.921, 5.881, -4.852], [-3.921, 9.802, -4.852], [0.0, 1.96, -4.852], [0.0, 5.881, -4.852], [-5.881, 5.881, -3.465], [-5.881, 9.802, -3.465], [1.96, 5.881, -3.465], [-1.96, 5.881, -3.465], [-9.802, 9.802, -3.465], [1.96, 1.96, -3.465], [-5.881, 7.841, -2.079], [-5.881, 11.762, -2.079], [-1.96, 3.921, -2.079], [-1.96, 7.841, -2.079], [-9.802, 11.762, -2.079], [1.96, 3.921, -2.079], [0.0, 7.841, -0.693], [-3.921, 7.841, -0.693], [0.0, 0.0, -0.693], [0.0, 3.921, -0.693], [-3.921, 11.762, -0.693], [-7.841, 11.762, -0.693], [-3.921, 5.881, 0.693], [-3.921, 9.802, 0.693], [0.0, 1.96, 0.693], [0.0, 5.881, 0.693], [-7.841, 9.802, 0.693], [-7.841, 13.722, 0.693], [1.96, 5.881, 2.079], [-1.96, 5.881, 2.079], [-9.802, 9.802, 2.079], [1.96, 1.96, 2.079], [-5.881, 5.881, 2.079], [-5.881, 9.802, 2.079], [-1.96, 3.921, 3.465], [-1.96, 7.841, 3.465], [-9.802, 11.762, 3.465], [1.96, 3.921, 3.465], [-5.881, 7.841, 3.465], [-5.881, 11.762, 3.465], [0.0, 0.0, 4.852], [0.0, 3.921, 4.852], [-3.921, 11.762, 4.852], [-7.841, 11.762, 4.852], [0.0, 7.841, 4.852], [-3.921, 7.841, 4.852], [0.017, 1.965, 6.229], [-0.01, 5.89, 6.23], [-7.84, 9.783, 6.249], [-7.845, 13.715, 6.227], [-3.918, 5.886, 6.255], [-3.922, 9.8, 6.272], [-1.956, 2.027, 7.582], [-5.897, 13.66, 7.619], [-9.79, 13.712, 7.628], [-1.952, 5.889, 7.649], [-5.869, 5.883, 7.674], [-5.898, 9.765, 7.676], [1.961, 3.989, 8.914], [-9.807, 11.695, 8.975], [-1.902, 7.833, 9.061], [-1.936, 3.938, 9.054], [-5.956, 11.727, 9.072], [-5.879, 7.821, 9.114], [-0.02, 0.078, 10.301], [0.079, 3.984, 10.385], [-3.84, 7.808, 10.476], [-4.006, 11.713, 10.464], [-3.865, 3.892, 10.505], [-7.944, 11.667, 10.494], [0.453, 1.995, 11.644], [-3.938, 9.767, 11.85], [-3.766, 5.854, 11.872], [-8.123, 9.716, 11.877], [0.29, 5.848, 11.885], [-8.557, 13.811, 11.88], [-5.801, 6.399, 13.465], [-6.019, 9.424, 13.465], [-1.452, 1.662, 13.5], [-1.734, 5.561, 13.602], [-6.001, 13.807, 13.93], [3.131, 3.008, 14.407], [-2.373, 7.885, 15.286], [-5.99, 11.509, 15.366], [-8.742, 12.131, 15.567], [-1.524, 3.59, 15.438], [0.958, 5.035, 15.933], [-4.683, 6.118, 16.096], [-7.722, 9.298, 16.261], [-4.838, 8.965, 15.968], [0.911, 2.181, 15.927], [-3.202, 10.726, 17.336], [-6.214, 13.488, 17.63], [3.455, 4.023, 17.078], [0.145, 7.502, 17.075], [-6.405, 9.979, 18.615], [-9.252, 12.667, 18.552], [-0.458, 4.029, 18.142], [-3.49, 7.004, 18.404], [-8.822, 10.364, 20.161], [0.021, 1.617, 19.694], [-2.891, 4.54, 19.696], [-5.912, 7.473, 19.907], [-6.858, 12.324, 20.155], [2.023, 3.544, 19.543], [-0.924, 6.511, 19.488], [-3.909, 9.41, 19.848], [-4.366, 11.8, 21.399], [-7.477, 14.865, 21.273], [1.489, 5.973, 20.961], [-1.402, 8.89, 21.114], [-7.809, 11.375, 22.67], [1.063, 2.608, 22.184], [-1.866, 5.598, 22.102], [-4.868, 8.413, 22.393], [-10.53, 12.002, 23.656], [-1.405, 3.106, 23.421], [-4.329, 5.948, 23.591], [-7.254, 8.806, 23.856], [-8.426, 13.827, 23.971], [0.606, 5.085, 23.506], [-2.348, 7.919, 23.686], [-5.289, 10.764, 23.964]]}, "structure_relaxed_in_r2scan": {"lattice_angstrom": [[3.921, 3.921, 0.0], [-11.762, 11.762, 0.0], [1.176, -3.151, 42.54]], "species": ["Sn", "Sn", "Sn", "Sn", "Sn", "Sn", "Sn", "Sn", "Au", "Au", "Au", "Au", "Au", "Au", "Au", "Ge", "Ge", "Ge", "Ge", "Ge", "Ge", "Si", "Si", "Si", "Si", "Si", "Si", "Ge", "Ge", "Ge", "Ge", "Ge", "Ge", "Si", "Si", "Si", "Si", "Si", "Si", "Ge", "Ge", "Ge", "Ge", "Ge", "Ge", "Si", "Si", "Si", "Si", "Si", "Si", "Ge", "Ge", "Ge", "Ge", "Ge", "Ge", "Si", "Si", "Si", "Si", "Si", "Si", "Ge", "Ge", "Ge", "Ge", "Ge", "Ge", "Si", "Si", "Si", "Si", "Si", "Si", "Ge", "Ge", "Ge", "Ge", "Ge", "Ge", "Si", "Si", "Si", "Si", "Si", "Si", "Ge", "Ge", "Ge", "Ge", "Ge", "Ge", "Si", "Si", "Si", "Si", "Si", "Si", "Ge", "Ge", "Ge", "Ge", "Ge", "Ge", "Si", "Si", "Si", "Si", "Si", "Si", "Ge", "Ge", "Ge", "Ge", "Ge", "Ge", "Si", "Si", "Si", "Si", "Si", "Si", "Ge", "Ge", "Ge", "Ge", "Ge", "Sn", "Sn", "Sn", "Sn", "Sn", "Sn", "Au", "Sn", "Au", "Sn", "Au", "Au", "Au", "Au", "Au", "Au", "Sn", "Sn", "Sn", "Sn", "Sn", "Sn", "Sn", "Sn", "Au", "Au", "Au", "Au", "Au", "Au", "Au", "Au", "Sn", "Sn", "Sn", "Sn", "Sn", "Sn", "Sn", "Sn", "Au", "Au", "Au", "Au", "Au", "Au", "Au", "Au"], "cartesian_positions_angstrom": [[0.79, 0.899, -17.486], [-4.869, 6.871, -17.345], [-8.022, 9.408, -17.124], [-2.305, 3.757, -17.1], [-1.921, 7.483, -16.578], [-4.316, 9.984, -16.365], [0.874, 4.154, -16.294], [-7.583, 12.578, -16.019], [-7.968, 15.43, -15.249], [-6.57, 9.996, -14.791], [-1.914, 9.708, -14.923], [1.67, 1.917, -14.794], [-1.818, 5.504, -14.801], [-9.477, 9.852, -14.564], [-2.18, 2.192, -14.658], [-5.926, 7.859, -13.43], [-1.954, 7.69, -13.311], [-5.88, 11.738, -13.11], [1.971, 4.003, -13.151], [-9.819, 11.852, -13.076], [-1.963, 3.917, -12.925], [-3.971, 7.832, -11.965], [-7.765, 7.82, -11.858], [-0.093, 7.83, -11.768], [-7.833, 11.819, -11.738], [-7.856, 15.699, -11.715], [0.046, 3.918, -11.701], [-3.911, 9.762, -10.485], [-3.982, 5.923, -10.458], [-7.835, 9.786, -10.44], [-0.008, 5.897, -10.349], [0.017, 1.964, -10.321], [-7.844, 13.746, -10.328], [-5.864, 9.789, -9.063], [-1.988, 9.806, -9.038], [-2.013, 5.887, -9.036], [-9.772, 9.8, -9.008], [1.953, 5.903, -8.973], [-9.792, 13.719, -8.947], [-5.89, 7.843, -7.648], [-1.976, 7.847, -7.644], [-5.866, 11.743, -7.647], [-1.981, 3.948, -7.614], [1.958, 3.934, -7.599], [-9.784, 11.746, -7.599], [-7.838, 7.841, -6.244], [-7.819, 11.758, -6.237], [-0.021, 7.842, -6.239], [-3.931, 7.842, -6.249], [0.006, -0.002, -6.229], [-0.012, 3.929, -6.233], [-7.841, 9.802, -4.852], [-7.841, 13.722, -4.852], [-3.921, 5.881, -4.852], [-3.921, 9.802, -4.852], [0.0, 1.96, -4.852], [0.0, 5.881, -4.852], [-5.881, 5.881, -3.465], [-5.881, 9.802, -3.465], [1.96, 5.881, -3.465], [-1.96, 5.881, -3.465], [-9.802, 9.802, -3.465], [1.96, 1.96, -3.465], [-5.881, 7.841, -2.079], [-5.881, 11.762, -2.079], [-1.96, 3.921, -2.079], [-1.96, 7.841, -2.079], [-9.802, 11.762, -2.079], [1.96, 3.921, -2.079], [0.0, 7.841, -0.693], [-3.921, 7.841, -0.693], [0.0, 0.0, -0.693], [0.0, 3.921, -0.693], [-3.921, 11.762, -0.693], [-7.841, 11.762, -0.693], [-3.921, 5.881, 0.693], [-3.921, 9.802, 0.693], [0.0, 1.96, 0.693], [0.0, 5.881, 0.693], [-7.841, 9.802, 0.693], [-7.841, 13.722, 0.693], [1.96, 5.881, 2.079], [-1.96, 5.881, 2.079], [-9.802, 9.802, 2.079], [1.96, 1.96, 2.079], [-5.881, 5.881, 2.079], [-5.881, 9.802, 2.079], [-1.96, 3.921, 3.465], [-1.96, 7.841, 3.465], [-9.802, 11.762, 3.465], [1.96, 3.921, 3.465], [-5.881, 7.841, 3.465], [-5.881, 11.762, 3.465], [0.0, 0.0, 4.852], [0.0, 3.921, 4.852], [-3.921, 11.762, 4.852], [-7.841, 11.762, 4.852], [0.0, 7.841, 4.852], [-3.921, 7.841, 4.852], [0.018, 1.964, 6.224], [-0.009, 5.892, 6.225], [-7.836, 9.782, 6.244], [-7.844, 13.716, 6.227], [-3.918, 5.886, 6.251], [-3.922, 9.799, 6.269], [-1.954, 2.019, 7.568], [-5.891, 13.667, 7.608], [-9.791, 13.709, 7.62], [-1.95, 5.89, 7.638], [-5.868, 5.88, 7.665], [-5.897, 9.764, 7.67], [1.968, 3.987, 8.897], [-9.799, 11.696, 8.97], [-1.907, 7.833, 9.048], [-1.935, 3.934, 9.029], [-5.945, 11.731, 9.051], [-5.876, 7.816, 9.104], [-0.017, 0.08, 10.288], [0.078, 3.971, 10.349], [-3.842, 7.794, 10.459], [-3.997, 11.695, 10.44], [-3.86, 3.886, 10.468], [-7.92, 11.671, 10.476], [0.453, 1.996, 11.624], [-3.99, 9.751, 11.843], [-3.77, 5.838, 11.843], [-8.124, 9.706, 11.828], [0.295, 5.836, 11.838], [-8.588, 13.812, 11.83], [-5.824, 6.372, 13.402], [-6.062, 9.363, 13.467], [-1.445, 1.645, 13.458], [-1.714, 5.57, 13.542], [-6.023, 13.815, 13.837], [3.136, 2.989, 14.383], [-2.289, 7.904, 15.214], [-5.97, 11.552, 15.344], [-8.784, 12.09, 15.57], [-1.578, 3.58, 15.388], [0.896, 5.073, 15.885], [-4.639, 6.22, 16.079], [-7.669, 9.288, 16.247], [-4.734, 9.072, 15.898], [0.87, 2.208, 15.85], [-3.155, 10.751, 17.377], [-6.239, 13.501, 17.568], [3.462, 4.008, 17.012], [0.098, 7.523, 17.042], [-6.354, 10.023, 18.585], [-9.255, 12.659, 18.496], [-0.496, 3.992, 18.077], [-3.455, 7.013, 18.445], [-8.824, 10.368, 20.112], [0.006, 1.573, 19.625], [-2.874, 4.543, 19.734], [-5.912, 7.541, 19.929], [-6.86, 12.328, 20.158], [1.99, 3.512, 19.533], [-0.883, 6.502, 19.493], [-3.874, 9.433, 19.871], [-4.381, 11.836, 21.441], [-7.483, 14.861, 21.238], [1.493, 5.924, 20.983], [-1.383, 8.954, 21.14], [-7.816, 11.328, 22.644], [0.978, 2.622, 22.173], [-1.776, 5.675, 22.127], [-4.845, 8.421, 22.412], [-10.482, 11.981, 23.653], [-1.485, 3.172, 23.36], [-4.276, 5.994, 23.644], [-7.265, 8.796, 23.911], [-8.438, 13.873, 23.867], [0.621, 5.066, 23.636], [-2.31, 7.983, 23.689], [-5.326, 10.774, 24.006]]}}], "run_times": ["structure search with the learned potential PET-MAD (176 atoms): 777 s on 16 vCPUs (AMD EPYC).", "r²SCAN relaxation in our DFT code (176 atoms): 347 s on 16 vCPUs (AMD EPYC).", "r²SCAN single point in our DFT code (176 atoms): 403 s on 60 vCPUs (AMD EPYC)."]}